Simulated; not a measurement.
{"material": "GaN with Sc on 25% of the cation sites, with the dopants filling adjacent basal planes in turn, stress-free", "series": ["GaN with 12 Sc on cation sites, in a cell of 48 formula units, stress-free: the dopants' arrangement changes", "GaN with n Sc on cation sites, in a cell of 48 formula units, with the dopants filling adjacent basal planes in turn, stress-free: the number n changes"], "method": "Plane-wave PAW DFT in our DFT code, with static nuclei, in a neutral periodic cell of 48 formula units, Ga36Sc12N48. Structures were searched with the learned potential PET-MAD, which also proposed the steps, and relaxed on r²SCAN+rVV10's forces at the k-point (¼, ¼, ¼). Values in r²SCAN, PBEsol and LDA are each relaxed again in that functional, on its own lattice, and HSE06's are single points on the r²SCAN+rVV10 structures. Energies, gaps and charges are taken on four k-points that include Γ, after a search for lower electronic states, which also tries spin in the main method, and in the others if the gap is narrow. A gap is between the last filled and the first empty level there, a defect's included. The smooth cutoff is centred at 570 eV, or 510 eV in HSE06. The cell's size and c/a are free, and it keeps its hexagonal shape. Coordinations are Hoppe's effective ones, with their weighted bond lengths. The dopants' and vacancies' sites aren't searched again in the reversed state, so it can differ in energy. Uniform reversal is a climbing elastic band on which the columns of atoms along c are held in step. The atoms are otherwise free. A barrier is its top over the starting state. That top wasn't tested for a second unstable direction, so a lower way may lie beside it. The polarisation is half the charge that a reversal moves along c, by Berry phases. Those phases, and the images' and the reversed state's energies, are at (¼, ¼, ¼). The steepest slope is the field along c at which the band's own path would run downhill throughout. Nothing is relaxed in a field, so it only estimates the intrinsic coercive field. Real films switch by nuclei and moving walls, at lower fields. The free path holds no atoms, and its barrier depends on the cell's size. It was searched with PET-MAD, on which its way between the saddles rests. The other methods have only the saddle that is highest in the main one.", "known_errors": ["The checks against measurements give mean differences, for r²SCAN+rVV10 unless another method is named. Our marks were set beforehand. A value's is in brackets, and changes between compositions or stresses have to be within 50% of their size, with 80% going the right way.", "The polarisation, against the remanent one of AlScN, AlBN, AlYN, AlGdN, GaScN and ZnMgO films: 7% off on 15 values (mark 10%); the changes are 37% off; 6 of 6 go the right way. This met our marks.", "The steepest slope of a uniform reversal's energy against its polarisation, in stress-free cells, against alloy films' coercive fields: 4.0 times as large on 9 values (mark 50%). This missed our marks. In clamped AlScN it's 6 times. Films switch by nuclei and moving walls.", "That slope's relative changes, against those of coercive fields: the changes are 39% off; 12 of 14 go the right way. This met our marks.", "Barriers have no measured values. Other dopants weren't checked, nor the effects of vacancies.", "VASP's r²SCAN+rVV10 differs by 1% on 6 barriers (of 228 meV per formula unit on average).", "In undoped crystals, on 24 barriers (of 409 meV per formula unit on average), the differences from the RPA are 3% for r²SCAN+rVV10, 4% for r²SCAN, 8% for PBEsol, 4% for LDA and 2% for HSE06.", "The free path is searched twice, the second time harder, and the lower sound one is kept. ", "Our DFT code warns that the Berry phases' mesh is coarse, but 2×2×4 k-points changed 7 polarisations by 0.2% at most.", "Another quasi-random arrangement of the dopants changed 12 uniform barriers by 4% on average, and 19 meV per formula unit at most."], "starting_state": {"r²SCAN+rVV10": {"a_A": 3.251, "c_A": 5.266, "c_over_a": 1.62, "mean_u": 0.379, "least_and_most_buckling_of_a_column_A": [0.59, 0.69], "volume_per_cation_site_A3": 24.11, "by_element": {"Sc": {"coordination": 3.9, "bond_A": 2.04, "bader_charge_e": 1.85}, "Ga": {"coordination": 4.0, "bond_A": 1.966, "bader_charge_e": 1.65}, "N": {"coordination": 4.0, "bond_A": 1.982, "bader_charge_e": -1.7}}}, "gap_eV": {"r²SCAN+rVV10": 2.57, "HSE06": 3.39}}, "uniform_reversal": {"by the layered hexagonal structure": {"motion": "Each buckled layer flattens, and buckles the other way.", "barrier_meV_per_formula_unit": {"r²SCAN+rVV10": 311.5, "r²SCAN": 324.2, "PBEsol": 292.6, "LDA": 299.2, "HSE06": 319.2}, "polarisation_uC_per_cm2": {"r²SCAN+rVV10": 124.1, "r²SCAN": 123.6, "PBEsol": 123.7, "LDA": 126.2}, "steepest_slope_as_a_field_there_and_back_MV_per_cm": {"r²SCAN+rVV10": [36.9, 36.9], "r²SCAN": [38.2, 37.8], "PBEsol": [34.7, 34.7], "LDA": [35.6, 35.6]}, "reversed_state's_energy_meV_per_formula_unit": {"r²SCAN+rVV10": 0.0, "r²SCAN": 0.0, "PBEsol": 0.0, "LDA": 0.0}, "r²SCAN+rVV10": {"anions'_mean_travel_against_the_cations_A": 1.274, "effective_charge_of_an_anion_over_that_travel_e": -2.93, "images": {"charge_switched_uC_per_cm2": [0.0, 5.7, 14.1, 26.6, 46.4, 78.3, 124.2, 170.4, 201.8, 221.6, 234.0, 242.4, 248.1], "energy_meV_per_formula_unit": [0.0, 18.9, 65.2, 130.7, 210.0, 282.7, 311.0, 281.9, 209.8, 130.6, 65.4, 19.0, 0.0], "largest_force_left_eV_per_A": 0.04}}, "top": {"r²SCAN+rVV10": {"a_A": 3.45, "c_A": 4.465, "c_over_a": 1.294, "mean_u": 0.5001, "least_and_most_buckling_of_a_column_A": [0.0, 0.0], "volume_per_cation_site_A3": 23.02, "by_element": {"Sc": {"coordination": 4.2, "bond_A": 2.045, "bader_charge_e": 1.88}, "Ga": {"coordination": 4.6, "bond_A": 2.044, "bader_charge_e": 1.69}, "N": {"coordination": 4.5, "bond_A": 2.044, "bader_charge_e": -1.74}}}, "gap_eV": {"r²SCAN+rVV10": 1.59, "HSE06": 2.39}}}}, "lowest_free_path_found": {"search": "PET-MAD relaxed 10 paths, towards 1 reversed state. The one that was kept, by its r²SCAN+rVV10 top, began as the route by the layered hexagonal structure, taken by single columns. It has 22 high summits in PET-MAD, of which r²SCAN+rVV10 refined 1.", "barrier_meV_per_formula_unit": {"r²SCAN+rVV10": 86.9, "r²SCAN": 81.5, "PBEsol": 79.3, "LDA": 84.6, "HSE06": 78.4}, "r²SCAN+rVV10": {"barrier_eV_per_cell": 4.17, "barrier_over_the_lowest_uniform_one": 0.28, "columns_at_the_top": {"under a fifth of the way": 13, "on their way": 1, "over four fifths of the way": 10}}, "top": {"r²SCAN+rVV10": {"a_A": 3.255, "c_A": 5.374, "c_over_a": 1.651, "mean_u": 0.4835, "least_and_most_buckling_of_a_column_A": [-0.75, 0.74], "volume_per_cation_site_A3": 24.66, "by_element": {"Sc": {"coordination": 3.9, "bond_A": 2.038, "bader_charge_e": 1.85}, "Ga": {"coordination": 3.9, "bond_A": 1.961, "bader_charge_e": 1.65}, "N": {"coordination": 3.9, "bond_A": 1.978, "bader_charge_e": -1.7}}}, "gap_eV": {"r²SCAN+rVV10": 2.48, "HSE06": 3.3}}}, "changes": {"from": "GaN with Sc on 25% of the cation sites, stress-free", "the barrier to uniform reversal by the layered hexagonal structure, in meV per formula unit": {"r²SCAN+rVV10": 43.3, "r²SCAN": 45.4, "PBEsol": 44.3, "LDA": 47.1, "HSE06": 43.1, "methods_agree_on_the_sign": "yes"}, "the barrier on the lowest free path found, in meV per formula unit": {"r²SCAN+rVV10": -8.5, "r²SCAN": -9.2, "PBEsol": -9.4, "LDA": -9.8, "HSE06": -9.7, "methods_agree_on_the_sign": "yes"}, "the polarisation that reverses by the layered hexagonal structure, in μC/cm²": {"r²SCAN+rVV10": 2.7, "r²SCAN": 2.5, "PBEsol": 2.2, "LDA": 2.5, "methods_agree_on_the_sign": "yes"}}, "r²SCAN+rVV10_structure_at_the_top_by_the_layered_hexagonal_structure": {"cell_A": [[10.351, 0.0, 0.0], [0.0, 11.953, 0.0], [0.0, 0.0, 8.931]], "fractional_positions": {"Sc": "0.0000 0.0000 0.9697; 0.1667 0.2500 0.9697; 0.0000 0.5000 0.9697; 0.1667 0.7500 0.9697; 0.3334 0.0000 0.9697; 0.5000 0.2500 0.9697; 0.3334 0.5000 0.9697; 0.5000 0.7500 0.9697; 0.6667 0.0000 0.9697; 0.8334 0.2500 0.9697; 0.6667 0.5000 0.9697; 0.8334 0.7500 0.9697", "Ga": "0.0000 0.1667 0.2234; 0.1667 0.4167 0.2234; 0.0000 0.0000 0.4697; 0.1667 0.2500 0.4697; 0.9999 0.1666 0.7160; 0.1666 0.4166 0.7160; 0.0000 0.6667 0.2234; 0.1667 0.9167 0.2234; 0.0000 0.5000 0.4697; 0.1667 0.7500 0.4697; 0.9999 0.6666 0.7160; 0.1666 0.9166 0.7160; 0.3334 0.1667 0.2234; 0.5000 0.4167 0.2234; 0.3334 0.0000 0.4697; 0.5000 0.2500 0.4697; 0.3333 0.1666 0.7160; 0.4999 0.4166 0.7160; 0.3334 0.6667 0.2234; 0.5000 0.9167 0.2234; 0.3334 0.5000 0.4697; 0.5000 0.7500 0.4697; 0.3333 0.6666 0.7160; 0.4999 0.9166 0.7160; 0.6667 0.1667 0.2234; 0.8334 0.4167 0.2234; 0.6667 0.0000 0.4697; 0.8334 0.2500 0.4697; 0.6666 0.1666 0.7160; 0.8333 0.4166 0.7160; 0.6667 0.6667 0.2234; 0.8334 0.9167 0.2234; 0.6667 0.5000 0.4697; 0.8334 0.7500 0.4697; 0.6666 0.6666 0.7160; 0.8333 0.9166 0.7160", "N": "0.0001 0.0000 0.2266; 0.1668 0.2500 0.2266; 0.0000 0.1667 0.4698; 0.1667 0.4167 0.4698; 0.0000 0.0000 0.7129; 0.1666 0.2500 0.7129; 0.0000 0.1667 0.9698; 0.1666 0.4167 0.9698; 0.0001 0.5000 0.2266; 0.1668 0.7500 0.2266; 0.0000 0.6667 0.4698; 0.1667 0.9167 0.4698; 0.0000 0.5000 0.7129; 0.1666 0.7500 0.7129; 0.0000 0.6667 0.9698; 0.1666 0.9167 0.9698; 0.3334 0.0000 0.2266; 0.5001 0.2500 0.2266; 0.3333 0.1667 0.4698; 0.5000 0.4167 0.4698; 0.3333 0.0000 0.7129; 0.5000 0.2500 0.7129; 0.3333 0.1667 0.9698; 0.5000 0.4167 0.9698; 0.3334 0.5000 0.2266; 0.5001 0.7500 0.2266; 0.3333 0.6667 0.4698; 0.5000 0.9167 0.4698; 0.3333 0.5000 0.7129; 0.5000 0.7500 0.7129; 0.3333 0.6667 0.9698; 0.5000 0.9167 0.9698; 0.6668 0.0000 0.2266; 0.8334 0.2500 0.2266; 0.6667 0.1667 0.4698; 0.8333 0.4167 0.4698; 0.6666 0.0000 0.7129; 0.8333 0.2500 0.7129; 0.6666 0.1667 0.9698; 0.8333 0.4167 0.9698; 0.6668 0.5000 0.2266; 0.8334 0.7500 0.2266; 0.6667 0.6667 0.4698; 0.8333 0.9167 0.4698; 0.6666 0.5000 0.7129; 0.8333 0.7500 0.7129; 0.6666 0.6667 0.9698; 0.8333 0.9167 0.9698"}}, "run_times": ["one route's r²SCAN+rVV10 relaxations and elastic bands in our DFT code, with starts and steps from PET-MAD (96 atoms): 527 s on 8 vCPUs (AMD EPYC).", "a search for paths with PET-MAD, and its r²SCAN+rVV10 saddles in our DFT code, 2 runs (96 atoms): 1,706 to 3,577 s each on 16 vCPUs (AMD EPYC).", "r²SCAN+rVV10 single points in our DFT code, with a search for lower electronic states and Bader charges (96 atoms): 672 s on 8 vCPUs (AMD EPYC).", "the phases, bands and saddle relaxed again in r²SCAN, in our DFT code, with steps from PET-MAD (96 atoms): 436 s on 8 vCPUs (AMD EPYC).", "r²SCAN single points in our DFT code, with a search for lower electronic states (96 atoms): 648 s on 8 vCPUs (Intel Xeon).", "the phases, bands and saddle relaxed again in PBEsol, in our DFT code, with steps from PET-MAD (96 atoms): 704 s on 8 vCPUs (Intel Xeon).", "PBEsol single points in our DFT code, with a search for lower electronic states (96 atoms): 90 s on 8 vCPUs (AMD EPYC).", "the phases, bands and saddle relaxed again in LDA, in our DFT code, with steps from PET-MAD (96 atoms): 715 s on 8 vCPUs (Intel Xeon).", "LDA single points in our DFT code, with a search for lower electronic states (96 atoms): 185 s on 8 vCPUs (Intel Xeon).", "HSE06 single points in our DFT code, with a search for lower electronic states (96 atoms): 1,681 s on 16 vCPUs (Intel Xeon).", "r²SCAN+rVV10 single points in our DFT code, with a search for lower electronic states and Berry phases (96 atoms): 498 s on 16 vCPUs (AMD EPYC).", "r²SCAN single points in our DFT code, with a search for lower electronic states and Berry phases (96 atoms): 2,205 s on 8 vCPUs (Intel Xeon).", "PBEsol single points in our DFT code, with a search for lower electronic states and Berry phases (96 atoms): 265 s on 8 vCPUs (Intel Xeon).", "LDA single points in our DFT code, with a search for lower electronic states and Berry phases (96 atoms): 205 s on 8 vCPUs (Intel Xeon)."]}